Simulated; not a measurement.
{"formula": "Ti2PdIn", "space_group": "P2_1/m", "property": "relaxed structure and formation energy", "method": {"name": "r²SCAN", "program": "dft", "known_error": "On alloys and other crystals with few anions or none in our tests, it missed measured formation enthalpies by 0.05 eV per atom and volumes by 1.5% on average. Its competing phases and elements may have used any of our builds. Put on one zero, their energies agreed within 0.13 meV per atom in nine of ten, but about one magnetic run in fifty ended in another state."}, "notes": ["The hull is built from a list of measured and predicted phases of these elements, in the same method. Most of those were relaxed by a learned potential and then loosely by DFT, which in a few left the potential's cell as it was.", "In our tests the cohesive energies of 22 transition metals missed by 0.4 eV per atom on average, and a compound carries its elements' errors in proportion.", "The states at the Fermi level are averaged over about 0.1 eV.", "A label such as Ti1 counts that element's sites, in the structure's order.", "The formation energy is relative to ω-Ti (lower in r²SCAN than its usual form), fcc Pd (ferromagnetic in r²SCAN, unlike the real metal; the moments lower that metal by about 10 meV per Pd atom) and tetragonal In.", "Our list of phases has no other structure of this formula, so none was compared.", "r²SCAN can give a metal moments that are too large, or that the real one lacks, and can choose the wrong order."], "caution": "Some of these results are doubtful; see the notes after them.", "values": {"formation_energy_eV_per_atom": -0.445, "energy_above_hull_meV_per_atom": 0, "cohesive_energy_eV_per_atom": 4.41, "band_gap_eV": 0.0, "states_at_fermi_level_per_eV_per_atom": 0.54, "unenhanced_sommerfeld_coefficient_mJ_per_K2_per_mol_of_atoms": 1.27, "density_g_per_cm3": 7.59, "volume_Å3_per_atom": 17.33, "magnetic_order": "antiferromagnetic", "kind_of_order_is_decided_in_this_method": false, "net_moment_μB_per_formula_unit": 0.0, "dimensions_of_bonding": 3, "is_polar": false, "nearest_neighbours_Å": {"Ti–Ti": 2.82, "Pd–In": 2.83}, "neighbours": {"Ti1": "4 Ti (2 at 2.82, 1 at 2.86 and 1 at 2.94 Å), 4 Pd (1 at 2.88, 2 at 2.91 and 1 at 3.00 Å) and 4 In (2 at 2.90, 1 at 2.92 and 1 at 3.01 Å) [anticuboctahedron]", "Ti2": "4 Ti (2 at 2.84, 1 at 2.86 and 1 at 2.94 Å), 4 Pd (2 at 2.86, 1 at 2.98 and 1 at 2.99 Å) and 4 In (1 at 2.92, 1 at 2.93 and 2 at 2.94 Å) [anticuboctahedron]", "Pd": "4 In (2 at 2.83 and 2 at 2.90 Å) and 8 Ti at 2.86 to 3.00 Å [anticuboctahedron]", "In": "4 Pd (2 at 2.83 and 2 at 2.90 Å) and 8 Ti at 2.90 to 3.01 Å [anticuboctahedron]"}, "shortest_distances_of_other_pairs_Å": {"In–In": 3.99}, "lowest_mixture_of_other_formulas": [{"formula": "Ti3Pd2In3", "space_group": "P-62m", "share_of_atoms": 0.5, "formation_energy_eV_per_atom": -0.451, "structure_is_from": "OQMD"}, {"formula": "Ti2Pd", "space_group": "I4/mmm", "share_of_atoms": 0.375, "formation_energy_eV_per_atom": -0.453, "structure_is_from": "the Materials Project"}, {"formula": "TiIn", "space_group": "P4/mmm", "share_of_atoms": 0.125, "formation_energy_eV_per_atom": -0.263, "structure_is_from": "the Materials Project"}], "energy_above_that_mixture_meV_per_atom": -16}, "structure": {"cell": {"a": 5.144, "b": 4.648, "c": 5.798, "beta": 91.16}, "sites": [["Ti", "2e", 0.1552, 0.25, 0.4939], ["Ti", "2e", 0.1585, 0.25, 0.9877], ["Pd", "2e", 0.6636, 0.25, 0.2483], ["In", "2e", 0.6513, 0.25, 0.748]], "relaxed_in": "r²SCAN", "before_relaxation": {"source": "a calculated one from the Alexandria database", "space_group": "P2_1/m", "cell": {"a": 5.149, "b": 4.669, "c": 5.834, "beta": 92.4}, "sites": [["Ti", "2e", 0.152, 0.25, 0.4839], ["Ti", "2e", 0.1633, 0.25, 0.9753], ["Pd", "2e", 0.6684, 0.25, 0.2446], ["In", "2e", 0.6525, 0.25, 0.7448]]}}, "notes_on_the_results": {"notes": ["DFT reaches this structure both by itself and after a learned potential has taken the relaxation's first steps. No distortion of lower symmetry was looked for, except any that an order of spins or orbitals brings, so the crystal may be unstable against one.", "The magnetic order is undecided, since the lowest states are too close to rank with confidence."]}, "run_times": {"relaxation_and_ground_state": ["The learned potential PET-MAD, first guess at the structure, which DFT may not use (8 atoms): 13 s on 4 vCPUs (Intel Xeon).", "r²SCAN single point, 3 runs (8 atoms): from 12 s (320 k-points, light settings) to 18 s (72 k-points, spin-polarised) on 4 vCPUs, summing to 43 s.", "r²SCAN single point, 25 runs (spin-polarised): from 9 s (8 atoms, 320 k-points, light settings) to 70 s (16 atoms, 168 k-points, light settings) on 16 vCPUs, summing to 10 min.", "r²SCAN relaxation, 9 runs (spin-polarised): from 10 s (8 atoms, 120 k-points, 4 steps) to 3.7 min (16 atoms, 336 k-points, 3 steps) on 16 vCPUs (AMD EPYC), summing to 13 min.", "r²SCAN single point, 8 runs (spin-polarised, light settings): from 21 s (16 atoms, 160 k-points) to 2.5 min (8 atoms, 320 k-points) on 16 vCPUs (AMD EPYC), summing to 7.0 min.", "r²SCAN single point with band energies (16 atoms, 360 k-points, bands at 252 k-points, spin-polarised): 56 s on 16 vCPUs (AMD EPYC).", "Together these used 8.5 vCPU-hours."]}}